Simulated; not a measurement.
{"formula": "Zn2InPN4", "space_group": "Pmn2_1", "property": "surface energy and band edges", "of": {"face": "(0 1 0)", "termination": "Zn2N2, with N at 0.72 Å beneath it as cut"}, "method": {"name": "r²SCAN on a slab, with HSE06 for the band edges that are marked so", "program": "dft", "known_error": "In our tests on ten faces, ionisation energies were on average 0.4 eV off in HSE06 and 0.8 in r²SCAN, and up to 1.1 and 1.7 too low (MgO), and seven faces' affinities 0.3 and 0.4 eV off on average, and up to 0.9 and 1.2; the surface energy is untested."}, "notes": ["The band edges are the crystal's own, and leave out the face's states in the gap.", "The cut breaks 12.0 Zn–N (2.02 Å) bonds per nm², for the two new faces together.", "The slab is bare and stoichiometric. A learned potential (PET-OMat) chose its cut and starting positions, from which r²SCAN relaxed it, with its middle held. A reconstruction may have been missed.", "The remaining notes are on the crystal's structure and ground state.", "The gap in r²SCAN is typically 20 to 30% too narrow, by our tests."], "structure": {"cell": {"a": 6.389, "b": 5.513, "c": 5.226}, "sites": [["Zn", "4b", 0.2477, 0.1694, 0], ["In", "2a", 0, 0.3476, 0.4986], ["P", "2a", 0, 0.6806, 0.0015], ["N", "2a", 0, 0.3912, 0.9101], ["N", "2a", 0, 0.6958, 0.3169], ["N", "4b", 0.2095, 0.8222, 0.8866]], "relaxed_in": "r²SCAN", "starting_structure": "a calculated one from the Alexandria database", "slab": {"atoms": 48, "thickness_A": 16.5, "surface_cell": {"a": 5.23, "b": 6.39, "gamma": 90.0}}}, "values": {"surface_energy_J_per_m2": 1.22, "ionisation_energy_eV": 5.47, "electron_affinity_eV": 3.62, "ionisation_energy_hse06_eV": 5.99, "electron_affinity_hse06_eV": 3.17, "gap_at_face_eV": 1.56, "filled_surface_states_above_valence_top_eV": 0.29, "tensile_surface_stress_averaged_over_directions_N_per_m": -0.5, "outer_atoms_move_out_from_slab_middle_A": {"N": -0.03, "Zn": -0.27}}, "ground_state": {"method": "r²SCAN", "program": "dft", "energy_above_hull_meV_per_atom": 0, "magnetic_order": "none"}, "run_times": {"this_property": ["The learned potential PET-OMat, first guess at the structure, which DFT may not use (16 atoms): 8 s on 4 vCPUs (AMD EPYC).", "The learned potential PET-OMat, screening and relaxations of candidate slabs, 3 runs (at most 128 atoms): from 1.7 min (1 face) to 13 min (13 faces) on 16 vCPUs (AMD EPYC), summing to 18 min.", "r²SCAN relaxation in a fixed cell, 6 runs (cell with vacuum): from 17 s (32 atoms, 12 k-points, 5 steps) to 2.0 min (112 atoms, 8 k-points, 6 steps) on 16 vCPUs (AMD EPYC), summing to 4.8 min.", "r²SCAN single point, 6 runs: from 14 s (16 atoms, 80 k-points) to 43 s (32 atoms, 16 k-points, cell with vacuum) on 4 vCPUs (AMD EPYC), summing to 2.5 min.", "r²SCAN single point, 6 runs (cell with vacuum): from 21 s (48 atoms, 16 k-points) to 67 s (112 atoms, 8 k-points) on 16 vCPUs (AMD EPYC), summing to 3.8 min.", "r²SCAN single point with band energies, 3 runs (cell with vacuum): from 45 s (48 atoms, 16 k-points, bands at 22 k-points) to 3.0 min (112 atoms, 8 k-points, bands at 18 k-points) on 16 vCPUs (AMD EPYC), summing to 5.2 min.", "r²SCAN single point with band energies (16 atoms, 54 k-points, bands at 1 k-point): 9 s on 4 vCPUs (AMD EPYC).", "HSE06 single point with band energies (16 atoms, 54 k-points, bands at 2 k-points): 28 s on 16 vCPUs (AMD EPYC).", "HSE06 single point, 3 runs (cell with vacuum): from 2.1 min (32 atoms, 6 k-points) to 64 min (80 atoms, 3 k-points) on 16 vCPUs (AMD EPYC), summing to 77 min.", "Together these used 29 vCPU-hours.", "These runs were for 3 cuts of its faces together."]}}